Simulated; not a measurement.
{"molecule": "InMe2(tBu)", "what": "The cross section and rate for the ionisation of (tert-butyl)dimethylindium by electrons, with its polarisability, in the gas", "formula": "C6H15In", "ligands": {"Me": "methyl", "tBu": "tert-butyl"}, "about": "Each species is calculated as one molecule in vacuum, in its lowest form found. Molecules are chosen to fill series, and some have never been made.", "series": ["The ions of MMe2(tBu), in the gas", "The ions of InMe2X, in the gas", "The ions of InMe₃₋ₙ(tBu)ₙ, in the gas"], "method": {"structure": "The lowest form found of the neutral, a singlet, from starts that the learned potential OrbMol-v2 proposed. It was relaxed in ωB97X-D3(BJ), in PySCF.", "cross_section": "The binary-encounter-Bethe (BEB) model of Kim and Rudd (Phys. Rev. A 50, 3954), a formula with no fitted constant, on the binding and kinetic energies of Hartree–Fock orbitals from PySCF 2.15.1. Those are in def2-TZVP. The level with the largest share (100%) of the orbital that ωB97X-D3(BJ)'s ion lacks is moved to ωB97M-V's vertical ionisation energy, as is any that lies above that, and the others keep Hartree–Fock's energies, which are often too deep. The rates depend strongly on those levels, so they're rougher than the peak. It's the total over all the ions that a collision gives, but leaves out excitation followed by autoionisation. Orbitals of like energies are listed together. Atoms beyond Ne have that basis uncontracted, and SBKJC core potentials, after Huo and Kim (Chem. Phys. Lett. 319, 576). Ionisation from those cores is left out.", "on_G₀W₀'s_levels": "The same sum, on ωB97X-D3(BJ)'s orbitals in that basis, with their binding energies from PySCF's G₀W₀ (density-fitted, by analytic continuation), and with no level moved. Each estimates a band of the photoelectron spectrum, without spin–orbit coupling, though beyond about 20 eV a real band often breaks up into satellites. Levels that DFT puts deeper than 40 eV only keep DFT's energies, and are marked so. A level's make-up is Löwdin's, in the free atoms' orbitals.", "dipole_and_polarisability": "ωB97M-V without its VV10 term, in PySCF, with all electrons in x2c-TZVPPall and diffuse functions. The polarisability is the electronic part alone, from the dipole in small static fields."}, "checks_against_measurements": ["On 13 measured peak cross sections of main-group molecules (etchants, CO2 and halides of Si, Ga, Ge and Sn), BEB on Hartree–Fock's levels is off by a mean of 1.54 Å² (20.6%), and it misses the limits that were set beforehand (20% in values, 50% in their differences, and 85% of those with the right sign). Its mean signed error is -9.8%, and its largest is 3.71 Å². Its differences between related molecules are 38% off, and 10 of the 11 that are clearly not zero have the right sign. On those 13, BEB on G₀W₀'s levels is off by 22.7%, and misses the limits too. On 7 more (alcohols, oxides of nitrogen and C2H2), which are too few to judge, the two are off by 12.5% and 20.6%, or 16.1% and 19.5% with a rough value for SiMe4.", "The rates, and the cross sections away from the peak, aren't checked.", "On 240 measured photoelectron bands up to 20 eV, of 50 small closed-shell molecules with no metal (matched in order), G₀W₀ is off by a mean of 0.24 eV (1.6%) and at most 1.0 eV, which passes the limit of 3% that was set beforehand. On 58 measured first bands of closed shells, many with heavy atoms, G₀W₀ is off by a mean of 0.15 eV (1.3%) and at most 0.5 eV, which passes the limit of 3% that was set beforehand. Radicals' aren't checked.", "On 16 measured polarisabilities (of hydrides, halides, three metallocenes and OsO4), ωB97M-V is off by a mean of 0.31 Å³ (3.6%), which passes the limit of 6% that was set beforehand, as do its trends. It had no case like this one, so this counts as unchecked."], "vertical_ionisation_energy_eV": {"ωB97M-V": 8.01, "PBE0-D3(BJ)": 7.79, "r²SCAN-D4": 7.64, "B2GP-PLYP-D3(BJ)": 7.94, "CCSD(T)": 8.07}, "Hartree–Fock_orbitals_[binding_eV,kinetic_eV,electrons]": [[8.7, 34.2, 2, "moved to the ionisation energy"], [9.7, 31.7, 2], [12.5, 34.3, 4], [12.9, 25.4, 2], [13.8, 28.1, 2], [14.3, 26.2, 8], [14.5, 25.2, 4], [15.9, 25.7, 4], [16.7, 22.7, 2], [19.8, 36.0, 2], [24.3, 41.7, 4], [25.0, 35.2, 4], [27.2, 116.1, 10], [29.1, 39.0, 2], [96.5, 89.6, 6], [143.8, 59.7, 2], [305.0, 435.9, 12]], "BEB_cross_section_Å²": {"10 eV": 0.473, "12 eV": 1.18, "15 eV": 2.91, "20 eV": 7.61, "30 eV": 14.3, "50 eV": 19.9, "70 eV": 21.1, "100 eV": 20.5, "200 eV": 16.4, "500 eV": 9.69, "1000 eV": 5.91}, "its_peak": {"eV": 74, "Å²": 21.1}, "BEB_rate_coefficient_for_Maxwellian_electrons_m³_per_s": {"kT = 2 eV": {"value": 6.9e-16, "with_the_methods'_highest_and_lowest_ionisation_energies": [6.7e-16, 8.2e-16]}, "kT = 3 eV": {"value": 4.7e-15, "with_the_methods'_highest_and_lowest_ionisation_energies": [4.6e-15, 5.2e-15]}, "kT = 5 eV": {"value": 2.8e-14, "with_the_methods'_highest_and_lowest_ionisation_energies": [2.8e-14, 3e-14]}, "kT = 10 eV": {"value": 1.5e-13, "with_the_methods'_highest_and_lowest_ionisation_energies": [1.4e-13, 1.5e-13]}}, "on_G₀W₀'s_levels": {"G₀W₀_levels_[binding_eV,kinetic_eV,electrons,make-up]": [[8.2, 35.3, 2, "65% C 2p"], [9.2, 33.0, 2, "77% C 2p"], [11.6, 35.0, 4, "75% C 2p, 22% H 1s"], [12.3, 26.4, 2, "55% C 2p, 30% In 5s"], [13.0, 28.9, 2, "56% C 2p, 42% H 1s"], [13.5, 27.0, 8, "59% C 2p, 38% H 1s"], [13.7, 25.7, 4, "59% C 2p, 37% H 1s"], [14.9, 26.3, 4, "68% C 2p, 28% H 1s"], [15.5, 23.2, 2, "67% C 2p, 23% H 1s"], [17.7, 37.1, 2, "40% C 2p, 29% C 2s"], [21.3, 46.9, 4, "42% C 2s, 35% H 1s"], [22.1, 36.9, 4, "47% C 2s, 33% H 1s"], [23.6, 113.7, 8, "92% In 4d"], [23.9, 108.8, 2, "88% In 4d"], [25.0, 38.0, 2, "62% C 2s"], [84.4, 89.9, 6, "100% In 4p", "DFT's"], [127.5, 60.5, 2, "98% In 4s", "DFT's"], [279.1, 435.5, 12, "99% C 1s", "DFT's"]], "BEB_cross_section_Å²": {"10 eV": 0.488, "12 eV": 1.27, "15 eV": 3.71, "20 eV": 9.07, "30 eV": 16.6, "50 eV": 22.5, "70 eV": 23.6, "100 eV": 22.8, "200 eV": 18.0, "500 eV": 10.6, "1000 eV": 6.47}, "its_peak": {"eV": 72, "Å²": 23.6}, "BEB_rate_coefficient_for_Maxwellian_electrons_m³_per_s": {"kT = 2 eV": 7.7e-16, "kT = 3 eV": 5.5e-15, "kT = 5 eV": 3.4e-14, "kT = 10 eV": 1.7e-13}, "agreement": "Its first level, at 8.20 eV, is 2% above ωB97M-V's vertical ionisation energy. Its peak is 12% above that on Hartree–Fock's levels, and its rate at kT = 3 eV is 17% above theirs."}, "in_ωB97M-V": {"dipole_moment_D": 0.13, "mean_polarisability_Å³": 17.3}, "atoms_in_ωB97X-D3(BJ)_Å": "In 0.000 0.000 0.000; C -1.508 1.392 -0.651; H -1.622 2.212 0.076; H -2.483 0.880 -0.717; H -1.283 1.823 -1.638; C 1.483 -0.797 -1.345; H 1.212 -1.829 -1.626; H 2.471 -0.841 -0.860; H 1.568 -0.206 -2.269; C 1.428 -0.494 2.642; C 0.020 -0.683 2.064; C -0.335 -2.176 2.067; C -1.000 0.096 2.899; H 1.482 -0.871 3.683; H 2.189 -1.038 2.058; H 1.726 0.569 2.669; H 0.377 -2.770 1.468; H -0.316 -2.585 3.097; H -1.347 -2.363 1.666; H -0.774 1.176 2.921; H -2.024 -0.015 2.505; H -1.009 -0.258 3.949", "run_times": ["ωB97X-D3(BJ) relaxations of a neutral species, with its vibrations, and its single points in four functionals and with spin–orbit coupling, and its ions at that structure, its Hartree–Fock orbitals and its dipole in small fields, in PySCF (22 atoms): 1,120 s on 8 vCPUs (AMD EPYC).", "ωB97X-D3(BJ) single points of a neutral and its cation, with the neutral's Hartree–Fock orbitals and G0W0 levels, in PySCF (22 atoms): 137 s on 8 vCPUs (AMD EPYC)."]}